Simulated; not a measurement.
{"formula": "VSe2", "space_group": "P-3m1", "property": "the optical frequencies, with the atoms that move in each", "method": {"name": "lattice dynamics at Γ, starting from the crystal as relaxed in revTPSS", "program": "VASP 6.6.1", "run_in": "revTPSS", "as_run": ["VASP calculated the vibrations at Γ from displacements in revTPSS, for the relaxed crystal, in its magnetic order."], "in_general": "The harmonic frequencies at the zone centre of the primitive cell are calculated in the ground state's own method and magnetic order, for a metal or an insulator. They leave out the longitudinal shift, anharmonicity and the rest of the zone, so they can't show that a crystal is stable. Against 15 or more crystals' measurements, r²SCAN's and HSE06's highest frequency was typically 2 or 3% off, more if soft. Our DFT code gives the force constants, or VASP the forces on displaced atoms, from which our own scripts take them. The scripts impose the crystal's symmetry and the acoustic sum rule, and find the modes.", "caveats": ["The ground state's runs didn't search the filling of the open d or f shell, so a state of lower energy, perhaps with a gap, may have been missed."]}, "structure": {"cell": {"a": 3.313, "c": 6.347}, "sites": [["V", "1a", 0, 0, 0], ["Se", "2d", "1/3", "2/3", 0.2481]], "relaxed_in": "revTPSS", "starting_structure": "a calculated one from the Materials Project"}, "values": {"lowest_optical_vibration_at_Γ_in_cm⁻¹": 144, "highest_vibration_at_Γ_without_the_longitudinal_shift_in_cm⁻¹": 346}, "notes_on_the_results": {"notes": ["VASP calculated the vibrations at Γ from displacements in revTPSS, for the relaxed crystal, in its magnetic order.", "Optical vibrations at Γ in cm⁻¹, each with the element that has the largest share of its kinetic energy: 144 (×2, 100% Se), 204 (×2, 76% V), 211 (100% Se), 346 (76% V).", "Each element's frequency in cm⁻¹, if one of its atoms moved in every primitive cell, all in step, with the other atoms held, as a root mean square over sites and directions: V 226 and Se 150. That leaves out the forces between an atom and its own copies, the nearest 3.3 Å away, so an atom that moved alone could be far faster. The root mean square of all the frequencies at Γ, with the three acoustic ones as zero, is 179 cm⁻¹."]}, "run_times": {"this_calculation": ["VASP, revTPSS forces in one displaced cell for Γ phonons, 3 runs (3 atoms, 4,400 k-points, spin-polarised): 16 to 22 min each on 16 vCPUs, summing to 55 min."]}}